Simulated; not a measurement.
{"formula": "Ti6SnN", "space_group": "R-3m", "property": "optical response and colour of a metal", "method": {"name": "r²SCAN", "program": "dft", "known_error": "In our tests on 21 metals, its reflectance near 633 nm missed the measured one by 4 percentage points in the median, but by 19 to 28 in copper, TiN and AuAl₂, and in an earlier test by 38 in VN."}, "notes": ["The spectrum is that of independent particles, without local fields or spin–orbit coupling. The free electrons' damping isn't calculated, but taken as 0.1 eV. The transitions between bands are smeared by 0.1 eV, and their lifetimes, which would smooth peaks and dips, are left out.", "A reflectance is a flat surface's at normal incidence, and the colour is that of its mirror reflection in daylight. They and ε are means over polarisations. The film is free-standing and has that mean ε, and the sunlight is AM1.5G. The sphere is far smaller than the wavelength, and a value for a range is a mean over photon energy.", "The lowest plasmon is taken as the first energy at which ε₁ rises through zero with an ε₂ under 2, or under 5 if that zero is sharp. The strongest peak of energy loss can lie far higher. Over 8 eV ε₁ often grazes zero, so the plasmon can be many eV wide, and another zero could have counted. Its energy hasn't been tested against measurement."], "values": {"unscreened_plasma_energy_of_free_electrons_eV": 2.39, "least_unscreened_plasma_energy_over_polarisations_eV": 2.09, "polarisation_of_plasmon_and_onset": "along c", "lowest_plasmon_eV": 16.03, "interband_onset_eV": null, "reflectance_percent": {"450 nm": 51, "550 nm": 62, "633 nm": 60, "650 nm": 59}, "permittivity_at_633_nm": {"ε1": 1.8, "ε2": 33}, "interband_ε2": {"0.5 eV": 37, "0.75 eV": 36, "1 eV": 29, "1.25 eV": 30, "1.5 eV": 27, "2 eV": 32, "3 eV": 12, "5 eV": 8.2}, "colour_CIELAB": {"L*": 82, "a*": -4, "b*": 8, "C*": 9}, "sunlight_absorbed_by_an_opaque_piece_percent": 43, "daylight_through_a_10_nm_film_percent": 17, "width_of_hyperbolic_range_eV": 0.0, "absorption_of_a_small_sphere_in_water_um2_per_um3": {"400 to 700 nm": 15, "700 to 1350 nm": 3.9}, "mean_interband_ε2_from_800_to_2500_nm": 31}, "structure": {"cell": {"a": 8.018, "c": 6.933}, "sites": [["Ti", "18h", 0.128, 0.872, 0.6495], ["Sn", "3a", 0, 0, 0], ["N", "3b", 0, 0, 0.5]], "relaxed_in": "r²SCAN", "starting_structure": "a calculated one from the Alexandria database"}, "ground_state": {"method": "r²SCAN", "program": "dft", "energy_above_hull_meV_per_atom": 66, "magnetic_order": "none"}, "notes_on_the_results": {"notes": ["The free electrons' plasma energy is 2.39 eV (2.1 across c and 2.9 along c). The plasmon is given for light polarised along c, where the crystal conducts best. That polarisation's ε₁ first rises through zero at 0.55 eV, but with an ε₂ of 36 that is too damped to count as a plasmon. The lowest zero that is sharp, or has little loss, is the plasmon at 16.03 eV.", "For light polarised along c, the ε₂ of the transitions between bands is already over 1 at 0.3 eV, the lowest energy that is looked at, so no onset is given. A clear window, in which it stays under 1 just above the plasmon, is looked for only where the plasmon lies under 5 eV.", "At 633 nm, by axis, ε is 4.8 + 29i across c and −4.3 + 39i along c. Depending on the polarisation, it reflects 57% across c and 66% along c, a contrast of 8 points by the unrounded values.", "The absorption of a small sphere of it in water has no strong, clear peak between 0.5 and 5 eV, but rises to 51 μm² per μm³ by 5 eV. The sphere's plasmon needs ε₁ near −3.5 and a small ε₂.", "From 4.65 eV to 5.19 eV, ε₁ is negative for one polarisation and positive for another, and that is the widest of several such stretches. But to count as hyperbolic it has to be larger in size than ε₂ in both, and no such range is 0.05 eV wide. Within that stretch it comes nearest at 4.88 eV, where ε is 1.6 + 7.5i across c and −1.6 + 7.3i along c."]}, "run_times": {"this_property": ["r²SCAN single point with independent-particle optics (8 atoms, 540 k-points, 116 bands, k·p interpolation between the k-points): 47 s on 4 vCPUs (AMD EPYC)."]}}